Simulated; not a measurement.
{"material": "amorphous SiO₂/largely crystalline HfO₂ with an oxide layer of 75% Sr and 25% B", "family": "dipole layers between amorphous silica and largely crystalline hafnia", "design": {"dopant": "B", "codopant": "Sr", "share": 75}, "added_cations_1e14_per_cm2": {"B": 1.81, "Sr": 5.44}, "method": "Learned potentials made this structure. NEP89 quenched the two films, and PET-MAD relaxed them, and then, with every mass set to 25 u, melted the middle of the stack at 5000 K, held it at 3200 K for 4.5 ps, cooled it to 1400 K in 9 ps and then to 100 K, and relaxed it. r²SCAN at 500 eV (PAW, Γ point, dipole correction) then relaxed it for up to 12 steps, towards 0.12 eV/Å. Atoms tagged 0 stayed where the potentials put them, and those tagged 2 moved as one body. The undoped stacks' and crystalline oxides' values were calculated beforehand in the DFT code, with the same PAW files. A threshold shift is the vacuum step of a blank, which is the same stack with a layer of HfO₂, less this stack's.", "check_against_measurements": "This method missed its check: for six elements, differences between mean shifts were 0.32 V off, where 0.25 was allowed and predicting no change gives 0.44. That supports a large change's direction, and not its size. The other quantities are unchecked. No measured shift was compared for B. Measured with Sr alone, in other stacks: the most negative of five caps of unknown dose (Kirsch et al., Applied Physics Letters, 2008), whose shifts were 0.25 to 0.6 V in size (Sivasubramani et al., VLSI Symposium 2007).", "limits": "There is no silicon channel, gate metal or fixed charge, and the layer was put at the interface by hand. The potentials have no explicit long-range electrostatics. PET-MAD's energies favour large dipoles more than r²SCAN's do, so it probably exaggerates differences between layers. The slab's free faces can set its gap. The melt's height is fixed by an assumed volume for each oxide, which the added thickness mostly repeats.", "note": "This is one small glass. Its step scatters from glass to glass by 0.6 to 1.2 V, depending on the layer, so only the mean of many is a prediction. A state's shares are as the DFT code divides it among the atoms, and another division would give other shares.", "zero_of_the_shifts": "The blank only adds HfO₂ to HfO₂, which should shift nothing, yet its vacuum step lies 0.26 ± 0.05 V from that of the stack with no layer, for an unknown cause. So the zero of these shifts is unsure by about that much, and those from the blank were mostly more negative than the measured ones.", "threshold_shift_of_all_cells_V": {"mean": -0.932, "standard_error": 0.089, "cells": 127, "mean_from_the_stack_with_no_layer": -0.661}, "r2SCAN": {"vacuum_step_hafnia_less_silica_eV": 0.955, "slab_gap_eV": 2.97, "highest_filled_state_shares": {"O": 0.94, "Si": 0.0, "Hf": 0.05, "Sr": 0.01, "B": 0.0}, "lowest_empty_state_shares": {"O": 0.68, "Si": 0.25, "Hf": 0.0, "Sr": 0.06, "B": 0.0}, "threshold_shift_V": -2.54, "largest_force_left_eV_per_angstrom": 0.103, "dopants": {"B": {"effective_coordination_number": 2.93, "oxygen_bond_angstrom": 1.37, "share_of_its_oxygens_on_Si": 0.33, "share_of_its_oxygens_on_Hf": 0.5}, "Sr": {"effective_coordination_number": 5.6, "oxygen_bond_angstrom": 2.561, "share_of_its_oxygens_on_Si": 0.39, "share_of_its_oxygens_on_Hf": 0.71}}, "Si_O_Si_bridges": 45, "oxygens_on_one_Si": 7, "O_O_bonds": 0}, "structure_from_the_learned_potentials": {"cell_angstrom": [10.5, 10.5, 29.0], "elements": "O O Si O O O O Si O O O Si O O O Si O Si Si O O O O O O O Si O Si Si O O O Si O O Si O Si O Si O O O O Si O O Si O Si O O O O Si O O Si O O Si Si O O Si Si O Si Si O O O Hf O Hf O Hf Hf Hf Hf Hf O O O O O Hf O O O O O O O Hf O Hf O Hf O Hf O O Hf O Hf O Hf O O O Hf O O O O Hf O O O O O Hf O Hf Hf O O O Hf O Hf O O O O Hf O Hf O O O O Sr O O O B Sr O O Sr Sr B O O Sr O O Sr", "tags": "01110110011110011111010011011001010100000110011000001100011110110000110111122212122222121112121122212221112212111122212212121121121111112222212111111111111111111", "positions_angstrom": [[8.967, 6.445, 8.223], [10.107, 10.439, 12.862], [2.396, 2.708, 11.631], [4.899, 6.649, 9.871], [9.405, 0.626, 8.109], [7.469, 4.762, 14.596], [9.317, 4.796, 10.338], [9.169, 3.607, 6.354], [5.308, 5.463, 5.395], [4.646, 3.952, 14.779], [8.345, 10.392, 10.4], [7.563, 7.476, 12.003], [3.397, 7.627, 11.706], [7.286, 8.563, 7.986], [1.901, 3.538, 7.636], [0.879, 0.094, 11.885], [5.986, 1.058, 10.835], [2.03, 4.335, 9.028], [9.647, 10.254, 9.445], [3.135, 9.916, 10.019], [4.008, 9.13, 7.475], [3.7, 4.561, 9.064], [6.119, 5.39, 7.828], [0.86, 5.498, 8.896], [4.435, 10.135, 12.094], [8.674, 10.478, 14.932], [3.455, 10.267, 8.471], [6.644, 4.558, 10.538], [3.438, 8.973, 12.612], [6.698, 5.622, 6.276], [3.082, 10.198, 5.314], [0.457, 0.073, 10.33], [2.336, 0.606, 7.647], [8.584, 10.193, 13.368], [7.866, 4.524, 5.929], [1.375, 1.598, 12.235], [9.377, 0.523, 6.482], [7.292, 7.122, 5.92], [1.704, 3.716, 6.033], [3.676, 7.601, 5.18], [1.979, 0.696, 6.052], [1.887, 9.534, 12.561], [8.072, 8.786, 12.813], [3.804, 6.419, 7.36], [4.608, 0.813, 8.994], [3.698, 4.662, 13.646], [7.701, 0.927, 12.753], [8.884, 2.026, 6.03], [8.414, 7.812, 8.897], [9.402, 3.874, 7.939], [4.685, 5.792, 8.551], [0.396, 0.261, 5.904], [1.726, 3.524, 10.386], [2.688, 3.606, 12.916], [2.661, 4.949, 5.47], [9.754, 5.168, 8.844], [0.123, 4.007, 5.672], [8.126, 2.432, 10.48], [7.536, 1.078, 11.145], [4.463, 5.337, 12.357], [7.937, 7.546, 10.416], [7.172, 8.71, 6.352], [8.049, 4.019, 11.006], [3.693, 1.975, 11.041], [8.358, 9.813, 5.984], [4.127, 9.036, 5.859], [3.829, 6.07, 5.777], [2.122, 2.226, 5.476], [4.697, 6.693, 11.504], [4.378, 0.499, 10.695], [5.762, 9.239, 5.686], [9.748, 8.728, 8.954], [8.28, 3.856, 12.604], [6.715, 3.144, 18.559], [8.344, 2.248, 19.449], [3.787, 9.469, 22.285], [0.285, 5.588, 23.765], [2.034, 1.633, 23.389], [4.975, 8.854, 15.778], [7.282, 4.225, 22.295], [6.952, 8.988, 18.427], [2.035, 6.885, 23.393], [9.025, 5.636, 21.814], [7.287, 8.033, 23.82], [9.023, 0.385, 21.802], [0.285, 8.031, 23.816], [7.017, 8.522, 16.384], [0.284, 4.222, 22.291], [7.506, 9.711, 20.222], [9.212, 5.272, 18.663], [5.448, 4.797, 17.944], [5.538, 8.355, 22.005], [0.382, 2.921, 16.79], [2.034, 5.634, 21.81], [0.75, 6.898, 19.65], [4.027, 5.242, 16.412], [7.282, 2.78, 23.818], [7.284, 9.471, 22.286], [9.031, 3.109, 22.002], [9.308, 6.86, 19.756], [9.034, 8.355, 22.002], [0.284, 9.47, 22.287], [7.279, 0.338, 23.76], [0.625, 4.077, 20.098], [9.189, 9.02, 16.379], [0.082, 9.524, 20.201], [9.03, 1.635, 23.388], [5.533, 3.109, 22.004], [2.141, 2.298, 19.922], [5.536, 5.637, 21.812], [3.569, 4.059, 20.209], [2.523, 1.945, 16.346], [9.783, 3.354, 18.518], [3.07, 0.813, 19.054], [3.786, 0.335, 23.758], [2.036, 3.106, 21.999], [0.285, 2.778, 23.811], [9.181, 0.346, 19.682], [5.532, 0.386, 21.8], [3.785, 8.03, 23.816], [0.343, 1.647, 19.304], [2.035, 8.356, 22.001], [6.876, 7.13, 19.353], [5.536, 6.884, 23.398], [3.192, 9.327, 16.604], [5.458, 5.845, 19.731], [5.533, 1.631, 23.388], [8.977, 7.976, 18.197], [2.439, 5.966, 17.415], [0.277, 0.338, 23.758], [4.036, 0.704, 17.201], [2.26, 3.43, 18.165], [2.173, 5.5, 19.4], [5.478, 2.017, 17.586], [6.865, 4.365, 20.176], [0.519, 9.689, 16.546], [7.282, 5.588, 23.776], [9.034, 6.886, 23.398], [3.782, 2.778, 23.818], [3.785, 4.222, 22.292], [2.032, 0.383, 21.806], [5.168, 9.616, 18.016], [3.785, 5.588, 23.767], [3.702, 6.79, 19.703], [6.625, 2.363, 15.105], [8.368, 10.435, 17.886], [5.959, 7.491, 12.104], [5.145, 0.344, 15.489], [7.938, 4.966, 13.389], [5.753, 2.918, 9.187], [2.855, 5.63, 14.626], [9.705, 7.373, 15.528], [7.842, 6.026, 16.534], [1.948, 8.963, 18.748], [1.724, 2.778, 17.071], [4.999, 6.817, 16.124], [8.054, 3.461, 17.184], [1.627, 7.602, 15.424], [3.816, 8.552, 14.104], [8.155, 6.194, 12.747], [0.613, 1.056, 15.101]]}, "structure_after_r2SCAN": {"cell_angstrom": [10.5, 10.5, 29.0], "elements": "O O Si O O O O Si O O O Si O O O Si O Si Si O O O O O O O Si O Si Si O O O Si O O Si O Si O Si O O O O Si O O Si O Si O O O O Si O O Si O O Si Si O O Si Si O Si Si O O O Hf O Hf O Hf Hf Hf Hf Hf O O O O O Hf O O O O O O O Hf O Hf O Hf O Hf O O Hf O Hf O Hf O O O Hf O O O O Hf O O O O O Hf O Hf Hf O O O Hf O Hf O O O O Hf O Hf O O O O Sr O O O B Sr O O Sr Sr B O O Sr O O Sr", "tags": "01110110011110011111010011011001010100000110011000001100011110110000110111122212122222121112121122212221112212111122212212121121121111112222212111111111111111111", "positions_angstrom": [[8.967, 6.445, 8.223], [10.09, 10.424, 12.848], [2.392, 2.719, 11.659], [4.88, 6.659, 9.865], [9.405, 0.626, 8.109], [7.474, 4.914, 14.567], [9.329, 4.804, 10.334], [9.169, 3.607, 6.354], [5.308, 5.463, 5.395], [4.597, 4.127, 14.816], [8.329, 10.414, 10.366], [7.58, 7.516, 12.012], [3.429, 7.65, 11.733], [7.286, 8.563, 7.986], [1.901, 3.538, 7.636], [0.857, 0.1, 11.882], [5.98, 1.044, 10.825], [2.025, 4.334, 9.037], [9.643, 10.255, 9.444], [3.124, 9.916, 10.009], [4.008, 9.13, 7.475], [3.691, 4.569, 9.054], [6.119, 5.39, 7.828], [0.86, 5.498, 8.896], [4.436, 10.138, 12.083], [8.621, 10.646, 14.904], [3.455, 10.267, 8.471], [6.659, 4.615, 10.58], [3.422, 9.0, 12.629], [6.698, 5.622, 6.276], [3.082, 10.198, 5.314], [0.446, 0.095, 10.318], [2.336, 0.606, 7.647], [8.558, 10.26, 13.366], [7.866, 4.524, 5.929], [1.355, 1.606, 12.221], [9.377, 0.523, 6.482], [7.292, 7.122, 5.92], [1.704, 3.716, 6.033], [3.676, 7.601, 5.18], [1.979, 0.696, 6.052], [1.87, 9.527, 12.492], [7.999, 8.862, 12.817], [3.804, 6.419, 7.36], [4.608, 0.813, 8.994], [3.625, 4.739, 13.658], [7.721, 0.994, 12.708], [8.884, 2.026, 6.03], [8.414, 7.812, 8.897], [9.402, 3.874, 7.939], [4.685, 5.792, 8.551], [0.396, 0.261, 5.904], [1.736, 3.527, 10.394], [2.66, 3.606, 12.955], [2.661, 4.949, 5.47], [9.754, 5.168, 8.844], [0.123, 4.007, 5.672], [8.09, 2.474, 10.469], [7.531, 1.1, 11.117], [4.392, 5.315, 12.309], [7.935, 7.591, 10.415], [7.172, 8.71, 6.352], [8.061, 4.052, 11.029], [3.691, 1.986, 11.05], [8.358, 9.813, 5.984], [4.127, 9.036, 5.859], [3.829, 6.07, 5.777], [2.122, 2.226, 5.476], [4.698, 6.684, 11.51], [4.365, 0.499, 10.697], [5.762, 9.239, 5.686], [9.747, 8.732, 8.939], [8.328, 3.914, 12.619], [6.588, 3.482, 18.562], [8.232, 2.62, 19.437], [3.627, 9.876, 22.266], [0.126, 5.995, 23.746], [1.874, 2.039, 23.37], [4.879, 9.124, 15.842], [7.123, 4.632, 22.276], [6.85, 9.309, 18.454], [1.876, 7.292, 23.374], [8.866, 6.042, 21.795], [7.128, 8.44, 23.801], [8.863, 0.791, 21.783], [0.125, 8.437, 23.797], [6.909, 8.798, 16.407], [0.125, 4.629, 22.272], [7.346, 10.115, 20.205], [9.062, 5.59, 18.617], [5.329, 5.12, 17.929], [5.378, 8.761, 21.986], [0.251, 3.193, 16.727], [1.874, 6.041, 21.791], [0.593, 7.227, 19.597], [3.937, 5.486, 16.391], [7.123, 3.187, 23.799], [7.125, 9.878, 22.267], [8.872, 3.515, 21.983], [9.154, 7.137, 19.762], [8.874, 8.762, 21.983], [0.124, 9.877, 22.268], [7.12, 0.745, 23.741], [0.482, 4.432, 20.064], [9.104, 9.273, 16.423], [-0.056, 9.908, 20.188], [8.871, 2.041, 23.369], [5.373, 3.515, 21.985], [2.002, 2.64, 19.928], [5.376, 6.044, 21.793], [3.418, 4.435, 20.18], [2.405, 2.227, 16.334], [9.668, 3.68, 18.473], [2.951, 1.164, 19.044], [3.627, 0.742, 23.74], [1.877, 3.512, 21.98], [0.125, 3.185, 23.792], [9.043, 0.714, 19.675], [5.372, 0.792, 21.781], [3.626, 8.436, 23.797], [0.222, 1.995, 19.272], [1.875, 8.762, 21.982], [6.752, 7.471, 19.413], [5.377, 7.291, 23.379], [3.086, 9.627, 16.618], [5.306, 6.194, 19.72], [5.373, 2.038, 23.37], [8.838, 8.293, 18.228], [2.342, 6.243, 17.344], [0.117, 0.744, 23.739], [3.925, 1.008, 17.207], [2.092, 3.736, 18.139], [2.026, 5.845, 19.351], [5.372, 2.332, 17.566], [6.713, 4.723, 20.16], [0.428, 9.95, 16.551], [7.122, 5.995, 23.757], [8.874, 7.292, 23.379], [3.622, 3.184, 23.799], [3.625, 4.628, 22.274], [1.872, 0.789, 21.787], [5.068, 9.926, 18.003], [3.625, 5.994, 23.748], [3.55, 7.141, 19.635], [6.588, 2.543, 15.214], [8.266, 10.75, 17.864], [5.981, 7.428, 12.122], [5.05, 0.602, 15.487], [7.995, 5.054, 13.38], [5.678, 2.952, 9.319], [2.763, 5.765, 14.554], [9.595, 7.633, 15.54], [7.702, 6.3, 16.481], [1.808, 9.302, 18.772], [1.587, 3.065, 17.043], [4.899, 7.054, 16.061], [7.913, 3.757, 17.165], [1.533, 7.804, 15.435], [3.742, 8.695, 14.147], [8.276, 6.261, 12.706], [0.541, 1.3, 15.102]]}, "run_times": ["melt and quench of 2 cells with the learned potential PET-MAD, 64 runs (161 atoms): 2,542 to 6,473 s each on 4 vCPUs (AMD EPYC, Intel Xeon).", "r²SCAN relaxation, 127 runs (161 atoms): 115 to 875 s each on 16 vCPUs (AMD EPYC, Intel Xeon).", "HSE06 single point, 4 runs (161 atoms): 391 to 465 s each on 16 vCPUs (AMD EPYC)."]}